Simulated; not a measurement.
{"material": "amorphous Zr₀.₆La₀.₄O₁.₈ on Si₃Ge", "family": "amorphous insulators on silicon, germanium and other cubic channels", "design": {"channel": "Si3Ge", "host": "Zr", "guest": "La", "share": 0.4, "nitrogen": 0}, "what": "band alignment of amorphous Zr₀.₆La₀.₄O₁.₈ and Si₃Ge(001), as the mean of 10 stacks", "method": "A stack is periodic, with two abrupt interfaces on Si₃Ge(001), and has no native oxide, interlayer, hydrogen or fixed charge. The insulator has just enough extra anions to take the electrons of the faces' cut bonds. The channel is an unstrained, ordered cell of eight atoms, and not a random alloy. The insulator was melted and quenched between the faces by the learned potential PET-MAD, with every mass set to 25 u, under restraints that keep the channel whole, its back bonds free of anions, the anions apart and the film unpolarised. Then r²SCAN relaxed it for up to about eight steps at one k-point, with the channel's inner planes held, and lined up the two sides by the potentials at their atoms. The insulator's edges are medians over 6 cells of the glass alone, which PET-MAD quenched and r²SCAN relaxed. They are from PBE0 with 1/ε∞ of exact exchange, in one snapshot of PET-MAD's zero-point and 300 K vibrations. The channel's edges are HSE06's at r²SCAN's lattice, with the valence edge raised as spin–orbit coupling raises r²SCAN's. The code is our DFT code, but for the channel's lattice and spin–orbit shift and the glass's ε∞, which are VASP's. The optical permittivity is from r²SCAN in VASP.", "check_against_measurements": {"summary": "This method failed its check, against internal photoemission from one group on 12 channels and photoemission from seven groups on silicon. Between channels, a change in the insulator's conduction edge over the channel's valence edge was 0.68 eV off (root mean square), where 0.5 was allowed and predicting no change gives 0.70. A change of insulator was 0.69 eV off for electrons, against 0.64, and 0.87 for holes, against 0.92. Without silica, both were about twice as far off as predicting no change. Against internal photoemission, the conduction edges of insulators other than silica lay 0.5 eV too low on silicon, on average, and 0.5 eV too high on germanium. Barriers for holes were 0.7 eV too high on average, and Al₂O₃'s and HfO₂'s on silicon 0.9 to 2.3 eV too high. Nine of the alloy channels weren't compared, SiGe among them. The channel's gap, which the barrier for electrons subtracts, is unchecked, as are the density, the permittivity and the bonds.", "properties": {}}, "caveats": ["The potential feels no long-range field, and it sets where the ions near the interface end up, and so the interface's dipole. Melting eight pairs again in r²SCAN moved their mean barriers by up to 0.7 eV, and the standard errors leave that out.", "A stack has a gap if r²SCAN gives it over 0.3 eV at its one k-point. The others are averaged in, and the mean is unsound if they are the majority.", "By our own rule, a cell is partly crystallised if its cations' strongest Bragg peak is over half a perfect crystal's. Glassy ones have 0.15 to 0.4 of it, and some lie between.", "The hybrid's gaps of these glasses can miss those of real films by about 2 eV either way. Silica's is 9.9 eV against a measured 8.9 (Afanas'ev and Stesmans, 2000)."], "against_photoemission": "This very pair wasn't compared. In the check's ZrO₂ on Si, the insulator's conduction edge over the channel's valence edge is 0.57 eV below the median of 3 series of measurements (whose values span 1.0 eV), and the barrier for holes is 0.30 eV above the median of 3 series of measurements (whose values span 0.6 eV). This design may miss by another amount.", "percent_of_stacks_with_a_gap": 100.0, "channel_gap_ev": 0.915, "values": {"electron_barrier_ev": null, "hole_barrier_ev": null, "insulator_gap_ev": 5.531, "density_g_cm3": 5.689, "optical_permittivity": 4.387}, "standard_errors_of_sampling": {"electron_barrier_ev": 0.123, "hole_barrier_ev": 0.088, "insulator_gap_ev": 0.113, "density_g_cm3": 0.068, "optical_permittivity": 0.046}, "standard_deviation_between_stacks_ev": 0.255, "with_the_glass_edges_from": {"r2scan": {"electron_barrier_ev": null, "hole_barrier_ev": null}, "hse06": {"electron_barrier_ev": null, "hole_barrier_ev": null}, "dielectric_dependent_pbe0_at_rest": {"electron_barrier_ev": null, "hole_barrier_ev": null}}, "partly_crystallised_but_counted_with_the_rest": {"stacks": "1 of 10", "cells_of_the_glass": "0 of 6"}, "definitions": "The barrier for holes is the channel's valence edge less the insulator's, and that for electrons is the insulator's conduction edge less the channel's. By our own rule, the glass's valence edge passes over one filled level for every 20 anions, which in oxides usually puts it 0.2 to 0.7 eV under the highest, and with nitrogen can put it further. Its conduction edge passes over up to as many empty levels that are spread over fewer than ten atoms.", "notes_on_the_results": {"why_null": "On silicon, melts by this potential put the conduction edges of Al₂O₃, AlN and ZrO₂ 0.9 to 1.7 eV below those from internal photoemission. Si₃Ge wasn't compared, but its faces are mostly silicon, so its barriers are left null too where the cations are mostly Al or mostly Zr."}, "run_times": ["r²SCAN and HSE06 on the channel's crystal in our DFT code (8 atoms): 120 s on 16 vCPUs (Intel Xeon).", "melt, quench and vibrations of the glass with PET-MAD, 6 runs (98 atoms): 708 to 824 s each on 4 vCPUs (Intel Xeon).", "r²SCAN relaxation of the glass in our DFT code, 6 runs (98 atoms): 171 to 575 s each on 16 vCPUs (AMD EPYC, Intel Xeon).", "levels of the glass in our DFT code, once with HSE06 and twice with dielectric-dependent PBE0, 6 runs (98 atoms): 228 to 655 s each on 16 vCPUs (AMD EPYC, Intel Xeon).", "melt and quench of the insulator on the channel with PET-MAD, 10 runs (216 atoms): 676 to 1,160 s each on 16 vCPUs (AMD EPYC, Intel Xeon).", "r²SCAN relaxation of the stack in our DFT code, 10 runs (216 atoms): 149 to 598 s each on 16 vCPUs (AMD EPYC, Intel Xeon)."]}